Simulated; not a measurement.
{"formula": "Sc3Cu", "space_group": "Pnma", "property": "electric field gradients and quadrupole couplings", "method": {"name": "r²SCAN", "program": "dft", "known_error": "In our tests on 74 crystals, 83 quadrupole couplings of various elements lay typically 10% from the measured ones, and within 25% four times in five, though small ones can be far off."}, "notes": ["The gradients are for atoms at rest. Vzz is the tensor's principal value of largest size. A coupling is the size of eQVzz/h, for the isotope's tabulated quadrupole moment Q (Stone, IAEA, INDC(NDS)-0833, 2021). A site's number counts its element's sites in the structure's order."], "caution": "Some of these results are doubtful; see the notes after them.", "structure": {"cell": {"a": 6.253, "b": 8.831, "c": 6.062}, "sites": [["Sc", "4c", 0.0163, 0.25, 0.1123], ["Sc", "8d", 0.2118, 0.0566, 0.7089], ["Cu", "4c", 0.4441, 0.25, 0.9736]], "relaxed_in": "r²SCAN", "starting_structure": "a calculated one from the Alexandria database"}, "values": {"sites": {"Sc1": {"Vzz_1e21_V_per_m2": -1.82, "asymmetry": 0.97, "isotope": "45Sc", "quadrupole_coupling_size_MHz": 9.66, "highest_NQR_line_MHz": 1.86}, "Sc2": {"Vzz_1e21_V_per_m2": -2.12, "asymmetry": 0.62, "isotope": "45Sc", "quadrupole_coupling_size_MHz": 11.3, "highest_NQR_line_MHz": 2.32}, "Cu": {"Vzz_1e21_V_per_m2": 1.96, "asymmetry": 0.41, "Vzz_axis": "at 38° to its shortest bond (to Sc)", "isotope": "63Cu", "quadrupole_coupling_size_MHz": 10.4, "highest_NQR_line_MHz": 5.37}}}, "ground_state": {"method": "r²SCAN", "program": "dft", "energy_above_hull_meV_per_atom": 20, "magnetic_order": "none"}, "notes_on_the_results": {"notes": ["By Löwdin's projections, Cu's d orbitals hold 9.64 electrons, and dxy + dx²−y² − (dxz + dyz)/2 − dz² is −0.01, with z along the axis of Vzz. These counts move charge from anions to cations, so they compare only between sites with like neighbours, and to about 0.03 electron. A positive imbalance makes Vzz more positive, but uneven p orbitals, which aren't counted, often outweigh it.", "At Sc1 and Sc2, a coarser mesh of k-points may change the gradient by up to a quarter, or by 0.04 × 10²¹ V/m² where it is small.", "Where the asymmetry is near 1, Vzz's sign and axis say little."]}, "run_times": {"this_property": ["r²SCAN single point with electric field gradients, 2 runs (16 atoms): 11 s (280 k-points) and 25 s (560 k-points) on 16 vCPUs (AMD EPYC).", "r²SCAN single point (16 atoms, 280 k-points): 18 s on 16 vCPUs (AMD EPYC).", "Together these used 14 vCPU-minutes."]}}